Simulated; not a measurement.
{"formula": "Sc6P2Te3Se", "space_group": "C2/m", "property": "plasma frequency and Fermi velocity", "method": {"name": "r²SCAN", "program": "The DFT code and BoltzTraP2 26.3.1", "known_error": "In our tests on 28 metals, its plasma frequencies missed the measured ones by 13% in the median and were mostly too high, most of all in the magnets Fe and FeSn, at 1.7 and 2.6 times the measured."}, "notes": ["BoltzTraP2 interpolated the bands from 4521 irreducible k-points. The sums over the Fermi surface are at 300 K, without spin–orbit coupling. The plasma frequency is Drude's, unscreened. All electrons are taken to have one mean free path λ, which isn't calculated. Correlations that make electrons heavier are left out."], "structure": {"cell": {"a": 17.48, "b": 3.93, "c": 8.049, "beta": 105.03}, "sites": [["Sc", "4i", 0.1659, 0, 0.6215], ["Sc", "4i", 0.1779, 0, 0.0597], ["Sc", "4i", 0.484, 0, 0.2579], ["P", "4i", 0.3321, 0, 0.1641], ["Te", "2a", 0, 0, 0], ["Te", "4i", 0.3372, 0, 0.6645], ["Se", "2c", 0, 0, 0.5]], "relaxed_in": "r²SCAN", "starting_structure": "a calculated one from the Alexandria database"}, "values": {"plasma_frequency_eV": 2.38, "rms_fermi_velocity_1e5_m_per_s": 3.5, "resistivity_times_mean_free_path_1e-16_ohm_m2": 32.4, "lowest_plasma_frequency_eV": 1.61, "highest_plasma_frequency_eV": 3.09, "resistivity_times_mean_free_path_along_best_axis_1e-16_ohm_m2": 21.0, "resistivity_times_mean_free_path_along_worst_axis_1e-16_ohm_m2": 63.3}, "ground_state": {"method": "r²SCAN", "program": "dft", "energy_above_hull_meV_per_atom": 27, "magnetic_order": "none"}, "notes_on_the_results": {"notes": ["The plasma frequency is 3.09 eV along b, 2.21 at 27° from the normal to the ab plane and 1.61 at 6° from [10−1], with a root mean square of 2.38. On their own k-mesh, these sums have 0.39 states per eV and atom at the Fermi level.", "The resistivity times λ is 21.0 × 10⁻¹⁶ Ω m² along b, 34.2 at 27° from the normal to the ab plane and 63.3 at 6° from [10−1], with a harmonic mean of 32.4."]}, "run_times": {"this_property": ["r²SCAN single point with band energies, 11 runs (12 atoms, 200 k-points): from 12 s (bands at 86 k-points) to 65 s (bands at 1,507 k-points) on 16 vCPUs (AMD EPYC), summing to 6.0 min.", "BoltzTraP2, band interpolation and Boltzmann transport, 4 runs (12 atoms): from 3 s (5 bands, 86 irreducible k-points) to 13 s (6 bands, 1,513 irreducible k-points) on 4 vCPUs (AMD EPYC), summing to 24 s.", "BoltzTraP2, band interpolation and Boltzmann transport (12 atoms, 6 bands, 4,521 irreducible k-points): 40 s on 32 vCPUs (AMD EPYC).", "Together these used 2.0 vCPU-hours."]}}